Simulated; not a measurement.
{"series": "On fluorinated α-Al₂O₃(0001), with 10.2 F per nm², one Al atom takes one Cl after another", "what_changes": "their number", "about": "These values are gathered from the members' own records, and the series may have further members that aren't given here. A pair of members is compared in the methods that have both. The methods disagree on it if two put it in opposite orders, each by more than any stated margin, and it's otherwise too close to tell if one is within that margin. Signs are counted likewise. A percentage is null where the mean size is within the margin. Agreement between methods doesn't show that they're right.", "quantities": [{"quantity": "the energy to take up the last ligand from its acid, in eV", "methods_and_checks": ["A model of a step in thermal atomic layer etching. Materials and reagents are varied systematically, so this pair needn't be a known or workable etch. Each value is the energy of its equation's right side less the left, so a large positive one is a very unfavourable step. What isn't in square brackets is a gas. Each gas is the one written molecule, though some would condense or form dimers, as those of Al and Ga do strongly. Plane-wave PAW DFT, with no zero-point terms. Learned potentials proposed the structures, r²SCAN+rVV10 converged them, and any other method is a single point on those. RPBE has no dispersion term, so can put a state that dispersion binds, as it does a large adsorbed molecule, far too high. This sort missed our check against the temperatures at which chlorosilanes and TiCl₄ begin to etch fluoride powders, which tests only an order. Over 17 cases, the energy of an atom's whole removal from one flat face in r²SCAN+rVV10 put 28 of 38 like pairs (74%) in the measured order, where the mark was 75% and chance gives 50%. Those cases rest on seven slabs, and no other ligand or sort of surface was tested. With two or more ligands on the atom, one search alone can miss a far lower form. "], "members": [{"member": "1", "note": "[surface] + HCl → [Al with 1 Cl] + HF. It starts from a rebuilt surface, 0.97 eV below the prepared one in r²SCAN+rVV10, in which the Al atom has moved 5.5 Å and has 3 F and 3 O as neighbours. Its own record lists a doubt.", "r²SCAN+rVV10": 0.22, "HSE06-D3(BJ)": 0.06, "rev-vdW-DF2": 0.19, "RPBE": 0.16, "ωB97M-V": 0.22}, {"member": "2", "note": "[Al with 1 Cl] + HCl → [Al with 2 Cl] + HF. It starts from a rebuilt surface, 0.97 eV below the prepared one in r²SCAN+rVV10, in which the Al atom has moved 5.5 Å and has 3 F and 3 O as neighbours. By a learned potential, the surface with 2 Cl on its Al atom and 2 F fewer is metastable by about 0.2 eV. Its own record lists a doubt.", "r²SCAN+rVV10": 0.4, "HSE06-D3(BJ)": 0.22, "rev-vdW-DF2": 0.38, "RPBE": 0.5, "ωB97M-V": 0.34}, {"member": "3", "note": "[Al with 2 Cl] + HCl → [Al with 3 Cl] + HF. It starts from a rebuilt surface, 0.97 eV below the prepared one in r²SCAN+rVV10, in which the Al atom has moved 5.5 Å and has 3 F and 3 O as neighbours. With 3 Cl, 1 of the surface's own F has gone to a new site, and that state's energy includes this, on which the methods can differ much. By a learned potential, the surface with 3 Cl on its Al atom and 3 F fewer is metastable by about 0.3 eV. Its own record lists a doubt.", "r²SCAN+rVV10": 0.68, "HSE06-D3(BJ)": 0.48, "rev-vdW-DF2": 0.59, "RPBE": 0.55, "ωB97M-V": 0.64}], "agreement": {"margin": 0.03, "all methods but RPBE": {"on_each_member's_sign": {"agree": 3, "disagree": 0}, "on_each_pair's_order": {"agree": 3, "disagree": 0}}, "all methods": {"on_each_member's_sign": {"agree": 3, "disagree": 0}, "on_each_pair's_order": {"agree": 3, "disagree": 0}}, "HSE06-D3(BJ) against r²SCAN+rVV10": {"on_each_member's_sign": {"agree": 3, "disagree": 0}, "on_each_pair's_order": {"agree": 3, "disagree": 0}, "mean_difference": -0.18, "mean_absolute_difference_as_percent_of_the_mean_size": 41.5, "mean_absolute_difference_in_changes_between_members_as_percent_of_their_mean_size": 8.7}, "rev-vdW-DF2 against r²SCAN+rVV10": {"on_each_member's_sign": {"agree": 3, "disagree": 0}, "on_each_pair's_order": {"agree": 3, "disagree": 0}, "mean_difference": -0.0467, "mean_absolute_difference_as_percent_of_the_mean_size": 10.8, "mean_absolute_difference_in_changes_between_members_as_percent_of_their_mean_size": 15.2}, "ωB97M-V against r²SCAN+rVV10": {"on_each_member's_sign": {"agree": 3, "disagree": 0}, "on_each_pair's_order": {"agree": 3, "disagree": 0}, "mean_difference": -0.0333, "mean_absolute_difference_as_percent_of_the_mean_size": 7.7, "mean_absolute_difference_in_changes_between_members_as_percent_of_their_mean_size": 13.0}, "RPBE against r²SCAN+rVV10": {"on_each_member's_sign": {"agree": 3, "disagree": 0}, "on_each_pair's_order": {"agree": 3, "disagree": 0}, "mean_difference": -0.03, "mean_absolute_difference_as_percent_of_the_mean_size": 22.3, "mean_absolute_difference_in_changes_between_members_as_percent_of_their_mean_size": 50.0}}}, {"quantity": "the energy for the atom to leave with its ligands, in eV", "methods_and_checks": ["A model of a step in thermal atomic layer etching. Materials and reagents are varied systematically, so this pair needn't be a known or workable etch. Each value is the energy of its equation's right side less the left, so a large positive one is a very unfavourable step. What isn't in square brackets is a gas. Each gas is the one written molecule, though some would condense or form dimers, as those of Al and Ga do strongly. Plane-wave PAW DFT, with no zero-point terms. Learned potentials proposed the structures, r²SCAN+rVV10 converged them, and any other method is a single point on those. RPBE has no dispersion term, so can put a state that dispersion binds, as it does a large adsorbed molecule, far too high. This sort missed our check against the temperatures at which chlorosilanes and TiCl₄ begin to etch fluoride powders, which tests only an order. Over 17 cases, the energy of an atom's whole removal from one flat face in r²SCAN+rVV10 put 28 of 38 like pairs (74%) in the measured order, where the mark was 75% and chance gives 50%. Those cases rest on seven slabs, and no other ligand or sort of surface was tested. With two or more ligands on the atom, one search alone can miss a far lower form. "], "members": [{"member": "1", "note": "[Al with 1 Cl] → [vacancy] + AlF₂Cl. It starts from a rebuilt surface, 0.97 eV below the prepared one in r²SCAN+rVV10, in which the Al atom has moved 5.5 Å and has 3 F and 3 O as neighbours. Its own record lists a doubt.", "r²SCAN+rVV10": 4.44, "HSE06-D3(BJ)": 4.38, "rev-vdW-DF2": 3.93, "RPBE": 2.89, "ωB97M-V": 4.29}, {"member": "2", "note": "[Al with 2 Cl] → [vacancy] + AlFCl₂. It starts from a rebuilt surface, 0.97 eV below the prepared one in r²SCAN+rVV10, in which the Al atom has moved 5.5 Å and has 3 F and 3 O as neighbours. By a learned potential, the surface with 2 Cl on its Al atom and 2 F fewer is metastable by about 0.2 eV. Its own record lists a doubt.", "r²SCAN+rVV10": 4.26, "HSE06-D3(BJ)": 4.32, "rev-vdW-DF2": 3.8, "RPBE": 2.6, "ωB97M-V": 4.18}, {"member": "3", "note": "[Al with 3 Cl] → [vacancy] + AlCl₃. It starts from a rebuilt surface, 0.97 eV below the prepared one in r²SCAN+rVV10, in which the Al atom has moved 5.5 Å and has 3 F and 3 O as neighbours. With 3 Cl, 1 of the surface's own F has gone to a new site, and that state's energy includes this, on which the methods can differ much. By a learned potential, the surface with 3 Cl on its Al atom and 3 F fewer is metastable by about 0.3 eV. Its own record lists a doubt.", "r²SCAN+rVV10": 3.82, "HSE06-D3(BJ)": 4.0, "rev-vdW-DF2": 3.45, "RPBE": 2.26, "ωB97M-V": 3.77}], "agreement": {"margin": 0.03, "all methods but RPBE": {"on_each_member's_sign": {"agree": 3, "disagree": 0}, "on_each_pair's_order": {"agree": 3, "disagree": 0}}, "all methods": {"on_each_member's_sign": {"agree": 3, "disagree": 0}, "on_each_pair's_order": {"agree": 3, "disagree": 0}}, "HSE06-D3(BJ) against r²SCAN+rVV10": {"on_each_member's_sign": {"agree": 3, "disagree": 0}, "on_each_pair's_order": {"agree": 3, "disagree": 0}, "mean_difference": 0.06, "mean_absolute_difference_as_percent_of_the_mean_size": 2.4, "mean_absolute_difference_in_changes_between_members_as_percent_of_their_mean_size": 38.7}, "rev-vdW-DF2 against r²SCAN+rVV10": {"on_each_member's_sign": {"agree": 3, "disagree": 0}, "on_each_pair's_order": {"agree": 3, "disagree": 0}, "mean_difference": -0.447, "mean_absolute_difference_as_percent_of_the_mean_size": 10.7, "mean_absolute_difference_in_changes_between_members_as_percent_of_their_mean_size": 22.6}, "ωB97M-V against r²SCAN+rVV10": {"on_each_member's_sign": {"agree": 3, "disagree": 0}, "on_each_pair's_order": {"agree": 3, "disagree": 0}, "mean_difference": -0.0933, "mean_absolute_difference_as_percent_of_the_mean_size": 2.2, "mean_absolute_difference_in_changes_between_members_as_percent_of_their_mean_size": 16.1}, "RPBE against r²SCAN+rVV10": {"on_each_member's_sign": {"agree": 3, "disagree": 0}, "on_each_pair's_order": {"agree": 3, "disagree": 0}, "mean_difference": -1.59, "mean_absolute_difference_as_percent_of_the_mean_size": 38.1, "mean_absolute_difference_in_changes_between_members_as_percent_of_their_mean_size": 17.7}}}, {"quantity": "the energy of the whole removal from this site, in eV", "methods_and_checks": ["A model of a step in thermal atomic layer etching. Materials and reagents are varied systematically, so this pair needn't be a known or workable etch. Each value is the energy of its equation's right side less the left, so a large positive one is a very unfavourable step. What isn't in square brackets is a gas. Each gas is the one written molecule, though some would condense or form dimers, as those of Al and Ga do strongly. Plane-wave PAW DFT, with no zero-point terms. Learned potentials proposed the structures, r²SCAN+rVV10 converged them, and any other method is a single point on those. RPBE has no dispersion term, so can put a state that dispersion binds, as it does a large adsorbed molecule, far too high. This sort missed our check against the temperatures at which chlorosilanes and TiCl₄ begin to etch fluoride powders, which tests only an order. Over 17 cases, the energy of an atom's whole removal from one flat face in r²SCAN+rVV10 put 28 of 38 like pairs (74%) in the measured order, where the mark was 75% and chance gives 50%. Those cases rest on seven slabs, and no other ligand or sort of surface was tested. With two or more ligands on the atom, one search alone can miss a far lower form. "], "members": [{"member": "1", "note": "[surface] + HCl → [vacancy] + AlF₂Cl + HF. It starts from a rebuilt surface, 0.97 eV below the prepared one in r²SCAN+rVV10, in which the Al atom has moved 5.5 Å and has 3 F and 3 O as neighbours. Its own record lists a doubt.", "r²SCAN+rVV10": 4.67, "HSE06-D3(BJ)": 4.44, "rev-vdW-DF2": 4.12, "RPBE": 3.06, "ωB97M-V": 4.51}, {"member": "2", "note": "[surface] + 2 HCl → [vacancy] + AlFCl₂ + 2 HF. It starts from a rebuilt surface, 0.97 eV below the prepared one in r²SCAN+rVV10, in which the Al atom has moved 5.5 Å and has 3 F and 3 O as neighbours. Its own record lists a doubt.", "r²SCAN+rVV10": 4.89, "HSE06-D3(BJ)": 4.6, "rev-vdW-DF2": 4.36, "RPBE": 3.26, "ωB97M-V": 4.73}, {"member": "3", "note": "[surface] + 3 HCl → [vacancy] + AlCl₃ + 3 HF. It starts from a rebuilt surface, 0.97 eV below the prepared one in r²SCAN+rVV10, in which the Al atom has moved 5.5 Å and has 3 F and 3 O as neighbours. Its own record lists a doubt.", "r²SCAN+rVV10": 5.13, "HSE06-D3(BJ)": 4.75, "rev-vdW-DF2": 4.61, "RPBE": 3.48, "ωB97M-V": 4.96}], "agreement": {"margin": 0.03, "all methods but RPBE": {"on_each_member's_sign": {"agree": 3, "disagree": 0}, "on_each_pair's_order": {"agree": 3, "disagree": 0}}, "all methods": {"on_each_member's_sign": {"agree": 3, "disagree": 0}, "on_each_pair's_order": {"agree": 3, "disagree": 0}}, "HSE06-D3(BJ) against r²SCAN+rVV10": {"on_each_member's_sign": {"agree": 3, "disagree": 0}, "on_each_pair's_order": {"agree": 3, "disagree": 0}, "mean_difference": -0.3, "mean_absolute_difference_as_percent_of_the_mean_size": 6.1, "mean_absolute_difference_in_changes_between_members_as_percent_of_their_mean_size": 32.6}, "rev-vdW-DF2 against r²SCAN+rVV10": {"on_each_member's_sign": {"agree": 3, "disagree": 0}, "on_each_pair's_order": {"agree": 3, "disagree": 0}, "mean_difference": -0.533, "mean_absolute_difference_as_percent_of_the_mean_size": 10.9, "mean_absolute_difference_in_changes_between_members_as_percent_of_their_mean_size": 6.5}, "ωB97M-V against r²SCAN+rVV10": {"on_each_member's_sign": {"agree": 3, "disagree": 0}, "on_each_pair's_order": {"agree": 3, "disagree": 0}, "mean_difference": -0.163, "mean_absolute_difference_as_percent_of_the_mean_size": 3.3, "mean_absolute_difference_in_changes_between_members_as_percent_of_their_mean_size": 2.2}, "RPBE against r²SCAN+rVV10": {"on_each_member's_sign": {"agree": 3, "disagree": 0}, "on_each_pair's_order": {"agree": 3, "disagree": 0}, "mean_difference": -1.63, "mean_absolute_difference_as_percent_of_the_mean_size": 33.3, "mean_absolute_difference_in_changes_between_members_as_percent_of_their_mean_size": 8.7}}}, {"quantity": "the energy to take up the last ligand from another reagent, in eV", "methods_and_checks": ["A model of a step in thermal atomic layer etching. Materials and reagents are varied systematically, so this pair needn't be a known or workable etch. Each value is the energy of its equation's right side less the left, so a large positive one is a very unfavourable step. What isn't in square brackets is a gas. Each gas is the one written molecule, though some would condense or form dimers, as those of Al and Ga do strongly. Plane-wave PAW DFT, with no zero-point terms. Learned potentials proposed the structures, r²SCAN+rVV10 converged them, and any other method is a single point on those. RPBE has no dispersion term, so can put a state that dispersion binds, as it does a large adsorbed molecule, far too high. This sort missed our check against the temperatures at which chlorosilanes and TiCl₄ begin to etch fluoride powders, which tests only an order. Over 17 cases, the energy of an atom's whole removal from one flat face in r²SCAN+rVV10 put 28 of 38 like pairs (74%) in the measured order, where the mark was 75% and chance gives 50%. Those cases rest on seven slabs, and no other ligand or sort of surface was tested. With two or more ligands on the atom, one search alone can miss a far lower form. "], "members": [{"member": "1", "note": "[surface] + SiCl₄ → [Al with 1 Cl] + SiFCl₃. It starts from a rebuilt surface, 0.97 eV below the prepared one in r²SCAN+rVV10, in which the Al atom has moved 5.5 Å and has 3 F and 3 O as neighbours. Its own record lists a doubt.", "r²SCAN+rVV10": -0.32, "HSE06-D3(BJ)": -0.38, "rev-vdW-DF2": -0.29, "RPBE": -0.3, "ωB97M-V": -0.3}, {"member": "2", "note": "[Al with 1 Cl] + SiCl₄ → [Al with 2 Cl] + SiFCl₃. It starts from a rebuilt surface, 0.97 eV below the prepared one in r²SCAN+rVV10, in which the Al atom has moved 5.5 Å and has 3 F and 3 O as neighbours. By a learned potential, the surface with 2 Cl on its Al atom and 2 F fewer is metastable by about 0.2 eV. Its own record lists a doubt.", "r²SCAN+rVV10": -0.14, "HSE06-D3(BJ)": -0.21, "rev-vdW-DF2": -0.1, "RPBE": 0.04, "ωB97M-V": -0.18}, {"member": "3", "note": "[Al with 2 Cl] + SiCl₄ → [Al with 3 Cl] + SiFCl₃. It starts from a rebuilt surface, 0.97 eV below the prepared one in r²SCAN+rVV10, in which the Al atom has moved 5.5 Å and has 3 F and 3 O as neighbours. With 3 Cl, 1 of the surface's own F has gone to a new site, and that state's energy includes this, on which the methods can differ much. By a learned potential, the surface with 3 Cl on its Al atom and 3 F fewer is metastable by about 0.3 eV. Its own record lists a doubt.", "r²SCAN+rVV10": 0.14, "HSE06-D3(BJ)": 0.04, "rev-vdW-DF2": 0.11, "RPBE": 0.09, "ωB97M-V": 0.12}], "agreement": {"margin": 0.03, "all methods but RPBE": {"on_each_member's_sign": {"agree": 3, "disagree": 0}, "on_each_pair's_order": {"agree": 3, "disagree": 0}}, "all methods": {"on_each_member's_sign": {"agree": 2, "disagree": 1}, "on_each_pair's_order": {"agree": 3, "disagree": 0}}, "HSE06-D3(BJ) against r²SCAN+rVV10": {"on_each_member's_sign": {"agree": 3, "disagree": 0}, "on_each_pair's_order": {"agree": 3, "disagree": 0}, "mean_difference": -0.0767, "mean_absolute_difference_as_percent_of_the_mean_size": 38.3, "mean_absolute_difference_in_changes_between_members_as_percent_of_their_mean_size": 8.7}, "rev-vdW-DF2 against r²SCAN+rVV10": {"on_each_member's_sign": {"agree": 3, "disagree": 0}, "on_each_pair's_order": {"agree": 3, "disagree": 0}, "mean_difference": 0.0133, "mean_absolute_difference_as_percent_of_the_mean_size": 16.7, "mean_absolute_difference_in_changes_between_members_as_percent_of_their_mean_size": 15.2}, "ωB97M-V against r²SCAN+rVV10": {"on_each_member's_sign": {"agree": 3, "disagree": 0}, "on_each_pair's_order": {"agree": 3, "disagree": 0}, "mean_difference": -0.0133, "mean_absolute_difference_as_percent_of_the_mean_size": 13.3, "mean_absolute_difference_in_changes_between_members_as_percent_of_their_mean_size": 13.0}, "RPBE against r²SCAN+rVV10": {"on_each_member's_sign": {"agree": 2, "disagree": 1}, "on_each_pair's_order": {"agree": 3, "disagree": 0}, "mean_difference": 0.05, "mean_absolute_difference_as_percent_of_the_mean_size": 41.7, "mean_absolute_difference_in_changes_between_members_as_percent_of_their_mean_size": 50.0}}}, {"quantity": "the energy of the whole removal from this site by that reagent, in eV", "methods_and_checks": ["A model of a step in thermal atomic layer etching. Materials and reagents are varied systematically, so this pair needn't be a known or workable etch. Each value is the energy of its equation's right side less the left, so a large positive one is a very unfavourable step. What isn't in square brackets is a gas. Each gas is the one written molecule, though some would condense or form dimers, as those of Al and Ga do strongly. Plane-wave PAW DFT, with no zero-point terms. Learned potentials proposed the structures, r²SCAN+rVV10 converged them, and any other method is a single point on those. RPBE has no dispersion term, so can put a state that dispersion binds, as it does a large adsorbed molecule, far too high. This sort missed our check against the temperatures at which chlorosilanes and TiCl₄ begin to etch fluoride powders, which tests only an order. Over 17 cases, the energy of an atom's whole removal from one flat face in r²SCAN+rVV10 put 28 of 38 like pairs (74%) in the measured order, where the mark was 75% and chance gives 50%. Those cases rest on seven slabs, and no other ligand or sort of surface was tested. With two or more ligands on the atom, one search alone can miss a far lower form. "], "members": [{"member": "1", "note": "[surface] + SiCl₄ → [vacancy] + AlF₂Cl + SiFCl₃. It starts from a rebuilt surface, 0.97 eV below the prepared one in r²SCAN+rVV10, in which the Al atom has moved 5.5 Å and has 3 F and 3 O as neighbours. Its own record lists a doubt.", "r²SCAN+rVV10": 4.12, "HSE06-D3(BJ)": 4.01, "rev-vdW-DF2": 3.64, "RPBE": 2.6, "ωB97M-V": 3.99}, {"member": "2", "note": "[surface] + 2 SiCl₄ → [vacancy] + AlFCl₂ + 2 SiFCl₃. It starts from a rebuilt surface, 0.97 eV below the prepared one in r²SCAN+rVV10, in which the Al atom has moved 5.5 Å and has 3 F and 3 O as neighbours. Its own record lists a doubt.", "r²SCAN+rVV10": 3.81, "HSE06-D3(BJ)": 3.73, "rev-vdW-DF2": 3.41, "RPBE": 2.34, "ωB97M-V": 3.69}, {"member": "3", "note": "[surface] + 3 SiCl₄ → [vacancy] + AlCl₃ + 3 SiFCl₃. It starts from a rebuilt surface, 0.97 eV below the prepared one in r²SCAN+rVV10, in which the Al atom has moved 5.5 Å and has 3 F and 3 O as neighbours. Its own record lists a doubt.", "r²SCAN+rVV10": 3.5, "HSE06-D3(BJ)": 3.45, "rev-vdW-DF2": 3.17, "RPBE": 2.09, "ωB97M-V": 3.39}], "agreement": {"margin": 0.03, "all methods but RPBE": {"on_each_member's_sign": {"agree": 3, "disagree": 0}, "on_each_pair's_order": {"agree": 3, "disagree": 0}}, "all methods": {"on_each_member's_sign": {"agree": 3, "disagree": 0}, "on_each_pair's_order": {"agree": 3, "disagree": 0}}, "HSE06-D3(BJ) against r²SCAN+rVV10": {"on_each_member's_sign": {"agree": 3, "disagree": 0}, "on_each_pair's_order": {"agree": 3, "disagree": 0}, "mean_difference": -0.08, "mean_absolute_difference_as_percent_of_the_mean_size": 2.1, "mean_absolute_difference_in_changes_between_members_as_percent_of_their_mean_size": 9.7}, "rev-vdW-DF2 against r²SCAN+rVV10": {"on_each_member's_sign": {"agree": 3, "disagree": 0}, "on_each_pair's_order": {"agree": 3, "disagree": 0}, "mean_difference": -0.403, "mean_absolute_difference_as_percent_of_the_mean_size": 10.6, "mean_absolute_difference_in_changes_between_members_as_percent_of_their_mean_size": 24.2}, "ωB97M-V against r²SCAN+rVV10": {"on_each_member's_sign": {"agree": 3, "disagree": 0}, "on_each_pair's_order": {"agree": 3, "disagree": 0}, "mean_difference": -0.12, "mean_absolute_difference_as_percent_of_the_mean_size": 3.1, "mean_absolute_difference_in_changes_between_members_as_percent_of_their_mean_size": 3.2}, "RPBE against r²SCAN+rVV10": {"on_each_member's_sign": {"agree": 3, "disagree": 0}, "on_each_pair's_order": {"agree": 3, "disagree": 0}, "mean_difference": -1.47, "mean_absolute_difference_as_percent_of_the_mean_size": 38.5, "mean_absolute_difference_in_changes_between_members_as_percent_of_their_mean_size": 17.7}}}]}